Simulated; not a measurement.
{"formula": "LaPaSe4", "space_group": "P4/mmm", "property": "electric field gradients and quadrupole couplings", "method": {"name": "r²SCAN+rVV10", "program": "dft", "known_error": "In our tests on 74 crystals, 83 quadrupole couplings of various elements lay typically 10% from the measured ones, and within 25% four times in five, though small ones can be far off."}, "notes": ["The gradients are for atoms at rest. Vzz is the tensor's principal value of largest size. A coupling is the size of eQVzz/h, for the isotope's tabulated quadrupole moment Q (Stone, IAEA, INDC(NDS)-0833, 2021).", "Spin–orbit coupling is left out, which can move the gradients at and beside Pa. In our tests it moved some heavy elements' by next to nothing, and Bi's in Bi₂Se₃ by over half.", "The remaining notes are on the crystal's structure and ground state.", "Few compounds of Pa have been made, so a missing competing phase is likelier than usual.", "The ground state's two gaps alone don't show whether spin–orbit coupling has inverted the bands.", "With spin–orbit coupling a gap in r²SCAN+rVV10 is usually too narrow, unless the bands are inverted, so it needn't be nearer the real one than the gap without."], "caution": "The crystal's structure or ground state is in some doubt; see the notes after the results.", "structure": {"cell": {"a": 4.858, "c": 6.968}, "sites": [["La", "1a", 0, 0, 0], ["Pa", "1d", 0.5, 0.5, 0.5], ["Se", "4i", 0, 0.5, 0.2659]], "relaxed_in": "r²SCAN+rVV10", "starting_structure": "a calculated one from the Alexandria database"}, "values": {"sites": {"La": {"Vzz_1e21_V_per_m2": -2.29, "asymmetry": 0.0, "Vzz_axis": "along c", "isotope": "139La", "quadrupole_coupling_size_MHz": 11.4, "highest_NQR_line_MHz": 2.44}, "Pa": {"Vzz_1e21_V_per_m2": null}, "Se": {"Vzz_1e21_V_per_m2": -7.43, "asymmetry": 0.66}}}, "ground_state": {"method": "r²SCAN+rVV10", "program": "dft", "energy_above_hull_meV_per_atom": 56, "magnetic_order": "none"}, "notes_on_the_results": {"notes": ["In 10²¹ V/m², Vzz comes out as +6.88 (asymmetry 0.00) at Pa. That isn't given as a value, since the f shell may be partly filled, and this calculation can't be relied on for which of its orbitals are filled.", "The remaining notes are on the crystal's structure and ground state.", "In r²SCAN+rVV10, a gap as narrow as this crystal's is often half the real one, or less."]}, "run_times": {"this_property": ["r²SCAN+rVV10 single point with electric field gradients (6 atoms, 256 k-points): 22 s on 4 vCPUs (Intel Xeon)."]}}